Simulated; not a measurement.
{"subject": "Diffusion of one W adatom on one layer of pseudomorphic Ir on Rh(111)", "series": ["Adatoms on one layer of pseudomorphic Ir on Rh(111), in which the adatom changes", "W adatoms on Rh(111), with a pseudomorphic cap beneath them, in which the cap changes"], "substrate": "The cell has Ir₁₆Rh₄₈ and one adatom, in 10.69 × 10.69 Å at 60°, and is 22.1 Å high. It was cut from the fcc crystal (a = 3.780 Å in PBEsol), with close-packed rows along x, and its lowest 32 atoms are held. The added element's arrangement is a chosen model, begun on the sites that continue the metal's own stacking, and wasn't compared with others, such as mixed, clustered or misfitted ones. The clean slab was relaxed in each semilocal method, also from one random shake, which found nothing lower by over 0.02 eV. No other reconstruction was tried, whatever the real face does.", "method": {"PBEsol": "Plane-wave PAW in the DFT code, with a cutoff of 420 eV (the middle of a smooth one), 3 × 3 k-points centred on Γ, Gaussian smearing of 0.15 eV extrapolated to zero, and a dipole correction. Sites and saddles were run without spin, unless a test of each found a lower magnetic state. Each site and saddle is converged to 0.03 eV/Å on DFT's own forces, and each saddle's DFT curvature along its path is negative or nearly zero, unless a doubt says otherwise. Forces had an SCF tolerance of 1e-6 eV an atom, which is looser than the default. Each energy had the default, and the program's search for lower electronic states. In a magnetic slab that search keeps the order of the slab's moments.", "r²SCAN+rVV10": "Converged in the same way at its own lattice constant (+0.2%), with a cutoff of 570 eV. Its points began at PBEsol's, and it had no search of its own for other sites or paths.", "RPBE": "Converged in the same way at its own lattice constant (+1.9%), with a cutoff of 420 eV. Its points began at PBEsol's, and it had no search of its own for other sites or paths.", "search": "The learned potential PET-MAD-S v1.6.0 and then PET-OMAD-S v1.0.0, corrected to this case's 12 PBEsol points, proposed the structures. From 6 unlike places it found 2 sites and traced 2 paths between sites, and 4 exchanges with one surface atom, of which DFT followed the lowest if it came within about 0.6 eV of the hops. Every energy here is DFT's, but which sites a saddle joins, and the stability of each point in other directions, rest on that corrected potential. An exchange that DFT didn't follow can still end far below the adatom's lowest site.", "left_out": "The energies have no zero-point or thermal part, and no spin–orbit coupling. The cell is neutral, and the surface has no defects but those named."}, "known_errors": ["No measurement on a strained, capped, alloyed or partly covered metal was compared. Against 87 measured barriers on flat faces, mostly of metals, r²SCAN+rVV10's median error is 26% (0.08 eV), more often too high than too low, which misses our mark of 20%. Between cases that share an adatom or a substrate and differ by over 0.1 eV, it has the right order in 169 of 186 pairs, with a mean error of 47% of the mean difference. The measurements have errors too, and those of different laboratories sometimes differ severalfold. On the 67 that all three have, the median errors are 25% in r²SCAN+rVV10, 26% in PBEsol and 19% in RPBE.", "Against 26 measured adsorption energies of metal atoms, nearly all on metals, r²SCAN+rVV10's median error is 26% (0.53 eV; always guessing the measured median gives 15%), and it binds too strongly in 21. That misses our mark of 10%.", "A harder search from other starts, begun on another potential, was made for 24 random cases of this sort. It changed none of 31 barriers by over 0.03 eV, and 2 more had a value in only one of the searches. Rearranged structures are only met by chance, and it met one over 0.1 eV below the usual search's lowest in 1 of those cases. In one its lowest site was 1.6 eV (20%) higher.", "In 15 random cases on flat metals, two more layers with a finer k-mesh and more vacuum changed barriers by a mean of 0.01 eV (2% of their mean size) and at most 0.03 eV, and adsorption energies by a mean of 0.04 eV (1% or less of their mean size) and at most 0.14 eV. In 1 case the larger cell gave no barrier. In one more the two cells' lowest sites were unlike structures, 2.8 eV apart.", "In 11 random cases on flat metals, a wider cell changed barriers by a mean of 0.01 eV (3% of their mean size) and at most 0.07 eV, and adsorption energies by a mean of 0.04 eV (1% of their mean size) and at most 0.11 eV. In one more the two cells' lowest sites were unlike structures, 1.1 eV apart."], "meanings": "An adsorption energy is from the clean slab and the free atom, and is negative where the atom binds. A barrier for hopping is the highest saddle on the lowest route that was found from the adatom's lowest site to a copy of it, less that site's energy. A structure counts as rearranged, and not as a site, if an atom of the slab has left its place, or if the adatom lies over 2 Å below where it would touch the slab from above (by covalent radii).", "doubts": ["Some of these results are doubtful; see the notes after them."], "energies_eV": {"barrier for hopping, in the easiest direction": {"PBEsol": 0.6, "r²SCAN+rVV10": 0.596, "RPBE": 0.579}, "adsorption energy": {"PBEsol": -7.434, "r²SCAN+rVV10": -6.751, "RPBE": -6.318}}, "agreement_between_methods": ["The barrier for hopping spans 0.021 eV among these 3 methods, or 4% of their mean size.", "The adsorption energy spans 1.116 eV among these 3 methods, or 16% of their mean size.", "They agree on the sign of each energy that more than one of them gives."], "rates_per_second": {"about": "At 25, 100, 250 and 400 °C, for crossing one copy of that saddle from the site that its barrier counts from, by transition-state theory with no tunnelling or recrossing. Every method takes PBEsol's prefactors, which treat the adatom alone, on a held slab, as a quantum harmonic oscillator. The prefactors haven't been checked against measurements, and an error of 0.1 eV in a barrier changes a rate 49-fold at 25 °C and 5.6-fold at 400 °C.", "hopping, in the easiest direction": {"prefactor": "3.1e12, 3.1e12, 3.1e12, 3.1e12 (from vibrations of 3.5, 3.5 and 6.4 THz at the site, and 4.2 and 6.2 THz across the saddle)", "PBEsol": "2.2e2, 2.4e4, 5.1e6, 9.8e7", "r²SCAN+rVV10": "2.6e2, 2.7e4, 5.5e6, 1.1e8", "RPBE": "5.0e2, 4.6e4, 8.1e6, 1.4e8", "fastest_over_slowest": "2.3, 1.9, 1.6, 1.4"}}, "routes_in_PBEsol": {"barrier for hopping, in the easiest direction": "Routes of this height span the whole plane. On the corrected potential one of them has 2 moves, of 1.5 and 1.5 Å, and advances by (2.7, 0.0) Å."}, "sites_and_saddles_in_PBEsol": {"lowest site": {"place": "an hcp hollow (above an atom of the second layer)", "nearest_neighbours_A": "3 Ir at 2.34", "height_over_the_clean_slab's_outermost_atom_A": 1.77, "most_displaced_atom_of_the_slab": "Ir, by 0.18 Å", "adatom's_Bader_charge_e": 0.81, "adatom's_Hirshfeld_moment_muB": 0.0, "change_in_the_work_function_eV": -1.06, "atoms_around_the_adatom_A": "W 0.00 0.00 0.00; Ir 0.00 -1.67 -1.64; Ir -1.44 0.83 -1.64; Ir 1.44 0.83 -1.64; Ir -2.70 -1.56 -1.77; Ir 2.70 -1.56 -1.77; Ir 0.00 3.12 -1.77; Rh 0.00 0.00 -3.91"}, "saddle of the hop": {"energy_over_the_lowest_site_eV": 0.6, "place": "a bridge", "nearest_neighbours_A": "2 Ir at 2.29, 1 Ir at 2.69", "height_over_the_clean_slab's_outermost_atom_A": 1.74, "most_displaced_atom_of_the_slab": "Ir, by 0.23 Å", "adatom's_Bader_charge_e": 0.8, "adatom's_Hirshfeld_moment_muB": 0.0, "change_in_the_work_function_eV": -1.01, "adatom's_rough_share_of_the_motion_along_the_path": 0.85, "atoms_around_the_adatom_A": "W 0.00 0.00 0.00; Ir -0.73 1.34 -1.70; Ir 0.79 -1.30 -1.70; Ir -1.93 -1.12 -1.50; Ir 2.04 1.18 -1.58; Ir -0.63 -3.50 -1.73; Ir -3.34 1.21 -1.73; Rh 0.72 0.42 -3.88; Ir 0.73 3.54 -1.74; Ir 3.43 -1.14 -1.74"}, "other site 1": {"energy_over_the_lowest_site_eV": 0.202, "place": "an fcc hollow (above no atom of the second layer)", "nearest_neighbours_A": "3 Ir at 2.33", "height_over_the_clean_slab's_outermost_atom_A": 1.82, "most_displaced_atom_of_the_slab": "Ir, by 0.21 Å", "adatom's_Bader_charge_e": 0.81, "adatom's_Hirshfeld_moment_muB": 0.0, "change_in_the_work_function_eV": -1.05, "atoms_around_the_adatom_A": "W 0.00 0.00 0.00; Ir 1.44 -0.83 -1.64; Ir 0.00 1.66 -1.64; Ir -1.44 -0.83 -1.64; Ir -2.71 1.56 -1.81; Ir 2.71 1.56 -1.81; Ir 0.00 -3.13 -1.81"}}, "clean_surface": {"work_function_eV": {"PBEsol": 5.62, "r²SCAN+rVV10": 5.64, "RPBE": 5.36}, "top_layer's_d_band_centre_from_the_Fermi_level_eV": {"PBEsol": {"Ir": -2.26}}, "largest_Hirshfeld_moment_of_an_atom_muB": {"PBEsol": 0.0, "r²SCAN+rVV10": 0.35, "RPBE": 0.0}}, "free_atom": {"moment_muB": {"PBEsol": 6.0, "r²SCAN+rVV10": 6.0, "RPBE": 6.0}, "note": "Each is that method's lowest state, while the real atom has 4 unpaired electrons (by ASE's table)."}, "notes_on_the_results": {"doubts": ["For the lowest site, saddle of the hop, other site 1 and clean slab, the program warned in r²SCAN+rVV10 that it couldn't confirm the electronic state as the lowest.", "The clean slab is magnetic in r²SCAN+rVV10 (up to 0.35 μB on an atom), but not in PBEsol and RPBE. That magnetism may be an error of the functional, which its values then carry."]}, "run_times": ["r²SCAN+rVV10 relaxation of a bulk metal in the DFT code (1 atoms): 9 s on 8 vCPUs (AMD EPYC).", "r²SCAN+rVV10 relaxation of a clean slab (64 atoms): 2,018 s on 16 vCPUs (AMD EPYC).", "PBEsol relaxation of a bulk metal in the DFT code (1 atoms): 8 s on 8 vCPUs (AMD EPYC).", "PBEsol relaxation of a clean slab, 2 runs (64 atoms): 39 to 320 s each on 16 vCPUs (AMD EPYC).", "search for sites and paths on the learned potential PET-MAD-S v1.6.0 (65 atoms): 262 s on 8 vCPUs (AMD EPYC).", "PBEsol single points that steer the search in the DFT code, 2 runs (65 atoms): 234 to 359 s each on 16 vCPUs (Intel Xeon).", "search for sites and paths on the learned potential PET-OMAD-S v1.0.0, corrected to the DFT points so far, 3 runs (65 atoms): 73 to 175 s each on 8 vCPUs (AMD EPYC).", "PBEsol points that settle a minimum, and its search for lower states, in the DFT code, 2 runs (65 atoms): 262 to 469 s each on 16 vCPUs (AMD EPYC).", "PBEsol points that settle a saddle, and its search for lower states, in the DFT code (65 atoms): 439 s on 16 vCPUs (Intel Xeon).", "PBEsol single point of a clean slab, with the search for lower states, in the DFT code (64 atoms): 293 s on 16 vCPUs (AMD EPYC).", "PBEsol states of a free atom in the DFT code (1 atoms): 13 s on 8 vCPUs (AMD EPYC).", "PBEsol single points for the adatom's vibrations in the DFT code, 2 runs (65 atoms): 204 to 215 s each on 16 vCPUs (AMD EPYC 9755).", "r²SCAN+rVV10 single point of a clean slab, with the search for lower states, in the DFT code (64 atoms): 1,140 s on 16 vCPUs (AMD EPYC).", "r²SCAN+rVV10 states of a free atom in the DFT code (1 atoms): 43 s on 8 vCPUs (AMD EPYC).", "r²SCAN+rVV10 points that settle a minimum, and its search for lower states, in the DFT code, 2 runs (65 atoms): 1,056 to 1,115 s each on 16 vCPUs (AMD EPYC).", "r²SCAN+rVV10 points that settle a saddle, and its search for lower states, in the DFT code (65 atoms): 1,845 s on 16 vCPUs (Intel Xeon).", "RPBE relaxation of a bulk metal in the DFT code (1 atoms): 8 s on 8 vCPUs (AMD EPYC).", "RPBE relaxation of a clean slab, 2 runs (64 atoms): 64 to 472 s each on 16 vCPUs (AMD EPYC).", "RPBE single point of a clean slab, with the search for lower states, in the DFT code (64 atoms): 372 s on 16 vCPUs (AMD EPYC).", "RPBE states of a free atom in the DFT code (1 atoms): 13 s on 8 vCPUs (AMD EPYC).", "RPBE points that settle a minimum, and its search for lower states, in the DFT code, 2 runs (65 atoms): 276 to 408 s each on 16 vCPUs (AMD EPYC).", "RPBE points that settle a saddle, and its search for lower states, in the DFT code (65 atoms): 361 s on 16 vCPUs (AMD EPYC)."]}